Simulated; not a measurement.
{"formula": "Sr4GeTe5", "space_group": "I4", "property": "electric field gradients and quadrupole couplings", "method": {"name": "r²SCAN+rVV10", "program": "dft", "known_error": "In our tests on 74 crystals, 83 quadrupole couplings of various elements lay typically 10% from the measured ones, and within 25% four times in five, though small ones can be far off."}, "notes": ["The gradients are for atoms at rest. Vzz is the tensor's principal value of largest size. A coupling is the size of eQVzz/h, for the isotope's tabulated quadrupole moment Q (Stone, IAEA, INDC(NDS)-0833, 2021). A site's number counts its element's sites in the structure's order.", "Spin–orbit coupling is left out, which can move the gradients at and beside Te. In our tests it moved some heavy elements' by next to nothing, and Bi's in Bi₂Se₃ by over half.", "The remaining notes are on the crystal's structure and ground state.", "The gap in r²SCAN+rVV10 is typically 20 to 30% too narrow, by our tests.", "With spin–orbit coupling a gap in r²SCAN+rVV10 is usually too narrow, so it needn't be nearer the real one than the gap without."], "structure": {"cell": {"a": 10.361, "c": 6.616}, "sites": [["Sr", "8c", 0.0971, 0.301, 0], ["Ge", "2a", 0, 0, 0.4568], ["Te", "2a", 0, 0, 0.0395], ["Te", "8c", 0.0957, 0.2864, 0.4991]], "relaxed_in": "r²SCAN+rVV10", "starting_structure": "a calculated one from the Alexandria database"}, "values": {"sites": {"Sr": {"Vzz_1e21_V_per_m2": 1.11, "asymmetry": 0.65, "isotope": "87Sr", "quadrupole_coupling_size_MHz": 8.18, "highest_NQR_line_MHz": 1.32}, "Ge": {"Vzz_1e21_V_per_m2": -8.86, "asymmetry": 0.0, "Vzz_axis": "along c (towards a neighbouring Te)", "isotope": "73Ge", "quadrupole_coupling_size_MHz": 42.0, "highest_NQR_line_MHz": 6.99}, "Te1": {"Vzz_1e21_V_per_m2": 33.6, "asymmetry": 0.0}, "Te2": {"Vzz_1e21_V_per_m2": 15.6, "asymmetry": 0.06}}}, "ground_state": {"method": "r²SCAN+rVV10", "program": "dft", "energy_above_hull_meV_per_atom": 57, "magnetic_order": "none"}, "notes_on_the_results": {"notes": ["By Löwdin's projections, Ge's p orbital along the axis of Vzz holds 0.70 electrons, and the two across it 0.61 each on average. These counts move charge from anions to cations, so they compare only between sites with like neighbours, and to about 0.03 electron. In our tests an imbalance of under 0.2 electron followed the gradient poorly."]}, "run_times": {"this_property": ["r²SCAN+rVV10 single point with electric field gradients (10 atoms, 108 k-points): 35 s on 4 vCPUs (AMD EPYC).", "r²SCAN+rVV10 single point (10 atoms, 108 k-points): 56 s on 4 vCPUs (AMD EPYC).", "Together these used 6.1 vCPU-minutes."]}}